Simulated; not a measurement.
{"formula": "MgNi2AsO6", "space_group": "P1", "property": "altermagnetism and spin splitting", "method": {"name": "r²SCAN+U (U = 2.4 eV on Ni)", "program": "dft", "known_error": "Its classing of a given order agreed with a second analysis for all 137 antiferromagnets in our tests, so it is as sure as the calculated order and structure."}, "notes": ["The remaining notes are on the crystal's structure and ground state.", "In our tests on oxides of divalent Mn or Ni, the gap in r²SCAN with a U was mostly too narrow, by up to 1.8 eV.", "r²SCAN+U can choose the wrong magnetic order, or give one to a crystal that really has none."], "values": {"is_altermagnet": false, "largest_spin_moment_within_a_sphere_μB": 1.64}, "structure": {"cell": {"a": 4.877, "b": 4.923, "c": 5.313, "alpha": 62.86, "beta": 89.86, "gamma": 61.36}, "sites": [["Mg", "1a", 0, 0, 0], ["Ni", "1a", 0.2855, 0.4315, 0.8617], ["Ni", "1a", 0.7953, 0.4058, 0.3982], ["As", "1a", 0.4813, 0.0283, 0.4575], ["O", "1a", 0.0995, 0.4917, 0.203], ["O", "1a", 0.2298, 0.9185, 0.6738], ["O", "1a", 0.4013, 0.9211, 0.191], ["O", "1a", 0.5911, 0.1984, 0.6601], ["O", "1a", 0.6886, 0.2201, 0.1991], ["O", "1a", 0.8517, 0.5664, 0.6527]], "relaxed_in": "r²SCAN+U (U = 2.4 eV on Ni)", "starting_structure": "a calculated one from the Alexandria database"}, "ground_state": {"method": "r²SCAN+U", "program": "dft", "energy_above_hull_meV_per_atom": 47, "magnetic_order": "antiferromagnetic"}, "notes_on_the_results": {"notes": ["In the calculated order, spins are parallel out to 3.52 Å, and opposed in all of the Ni1–Ni2 pairs at 3.61 Å and in none at 3.71 Å. An element's sites are numbered as they come in the structure. The real crystal's pattern can be another.", "It isn't an altermagnet, since a translation takes one spin's atoms to the other's, which makes the two spins' bands the same at every k-point. None of the orders that were searched is one."]}}